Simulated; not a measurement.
{"formula": "BaHg2", "space_group": "P6/mmm", "property": "plasma frequency and Fermi velocity", "method": {"name": "r²SCAN", "program": "The DFT code and BoltzTraP2 26.3.1", "known_error": "In our tests on 28 metals, its plasma frequencies missed the measured ones by 13% in the median and were mostly too high, most of all in the magnets Fe and FeSn, at 1.7 and 2.6 times the measured."}, "notes": ["BoltzTraP2 interpolated the bands from 189 irreducible k-points. The sums over the Fermi surface are at 300 K, without spin–orbit coupling. The plasma frequency is Drude's, unscreened. All electrons are taken to have one mean free path λ, which isn't calculated. Correlations that make electrons heavier are left out."], "structure": {"cell": {"a": 5.158, "c": 4.198}, "sites": [["Ba", "1a", 0, 0, 0], ["Hg", "2d", "1/3", "2/3", 0.5]], "relaxed_in": "r²SCAN", "starting_structure": "a calculated one from the Open Quantum Materials Database"}, "values": {"plasma_frequency_eV": 4.15, "rms_fermi_velocity_1e5_m_per_s": 4.94, "resistivity_times_mean_free_path_1e-16_ohm_m2": 16.8, "lowest_plasma_frequency_eV": 3.95, "highest_plasma_frequency_eV": 4.25, "resistivity_times_mean_free_path_along_best_axis_1e-16_ohm_m2": 16.2, "resistivity_times_mean_free_path_along_worst_axis_1e-16_ohm_m2": 18.0}, "ground_state": {"method": "r²SCAN", "program": "dft", "energy_above_hull_meV_per_atom": 0, "magnetic_order": "none"}, "notes_on_the_results": {"notes": ["The plasma frequency is 4.25 eV in the ab plane and 3.95 along c, with a root mean square of 4.15. On their own k-mesh, these sums have 0.87 states per eV and atom at the Fermi level.", "The resistivity times λ is 16.2 × 10⁻¹⁶ Ω m² in the ab plane and 18.0 along c, with a harmonic mean of 16.8.", "The remaining notes are on the crystal's structure and ground state.", "The crystal's relaxation began in space group Imma with 6 atoms in the primitive cell, and ended within 0.03 Å of the higher symmetry of space group P6/mmm."]}, "run_times": {"this_property": ["r²SCAN single point with band energies, 3 runs (3 atoms, 640 k-points): from 8 s (bands at 72 k-points) to 14 s (bands at 320 k-points) on 4 vCPUs (AMD EPYC), summing to 34 s.", "BoltzTraP2, band interpolation and Boltzmann transport, 2 runs (3 atoms, 4 bands): 10 s (189 irreducible k-points) and 11 s (72 irreducible k-points) on 4 vCPUs (AMD EPYC).", "Together these used 3.7 vCPU-minutes."]}}